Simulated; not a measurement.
{"formula": "Cu6OF11", "space_group": "Amm2", "property": "magnetic ground state among collinear orders", "method": {"name": "r²SCAN", "program": "dft", "known_error": "On oxides and halides that come out as metals without a U in our tests, it told rightly whether a magnet has a net moment or is an antiferromagnet in 25 of 44, and gave moments to 32 of 38 that have no magnetic order. Its competing phases and elements may have used any of our builds. Put on one zero, their energies agreed within 0.13 meV per atom in nine of ten, but about one magnetic run in fifty ended in another state."}, "notes": ["The moments are spins alone, and a site's is that within a sphere whose radius is about 0.4 of its atom's shortest bond.", "A label such as Cu2 counts that element's sites, in the structure's order.", "Without a U, r²SCAN can turn an insulating oxide or halide with moments into a metal.", "r²SCAN can give a metal moments that are too large, or that the real one lacks, and can choose the wrong order."], "caution": "Some of these results are doubtful; see the notes after them.", "structure": {"cell": {"a": 2.907, "b": 7.068, "c": 20.461}, "sites": [["Cu", "2a", 0, 0, 0], ["Cu", "2a", 0, 0, 0.3208], ["Cu", "2a", 0, 0, 0.6572], ["Cu", "2b", 0.5, 0, 0.1728], ["Cu", "2b", 0.5, 0, 0.4864], ["Cu", "2b", 0.5, 0, 0.8281], ["O", "2a", 0, 0, 0.2294], ["F", "2a", 0, 0, 0.11], ["F", "2a", 0, 0, 0.4238], ["F", "2a", 0, 0, 0.5473], ["F", "2a", 0, 0, 0.7666], ["F", "2a", 0, 0, 0.8899], ["F", "4e", 0.5, 0.1764, 0.6567], ["F", "4e", 0.5, 0.1793, 0.9976], ["F", "4e", 0.5, 0.1867, 0.3276]], "relaxed_in": "r²SCAN", "starting_structure": "a calculated one from the Alexandria database"}, "values": {"magnetic_order": "ferrimagnetic", "kind_of_order_is_decided_in_this_method": false, "net_moment_μB_per_formula_unit": 5.0, "magnetisation_T": 0.28, "site_moments_μB": {"Cu2": 0.89, "Cu1": 0.78, "Cu3": 0.81, "Cu4": -0.4, "Cu6": 0.82, "Cu5": 0.77, "O": 0.14, "F1": -0.05, "F5": 0.12, "F4": 0.12, "F3": 0.12, "F2": 0.11, "F6": 0.12, "F7": 0.11, "F8": 0.14}, "spin_polarisation_at_fermi_level_percent": -100, "whole_band_gap_of_the_insulating_spin_eV": 1.02, "list_of_orders": [{"order": "the ground state's order (spins opposed in none of the Cu2–Cu2 pairs at 2.90 Å, all of the Cu2–Cu4 pairs at 3.39 Å, none of the Cu2–Cu5 pairs at 3.75 Å, none of the Cu3–Cu6 pairs at 3.80 Å, all of the Cu1–Cu4 pairs at 3.82 Å and all of the Cu3–Cu4 pairs at 3.83 Å)", "energy_meV_per_magnetic_atom": -8.2}, {"order": "spins opposed in none of the Cu2–Cu2 pairs at 2.90 Å, all of the Cu2–Cu4 pairs at 3.39 Å, none of the Cu2–Cu5 pairs at 3.75 Å, all of the Cu3–Cu6 pairs at 3.80 Å, none of the Cu1–Cu4 pairs at 3.82 Å and none of the Cu3–Cu4 pairs at 3.83 Å", "energy_meV_per_magnetic_atom": -7.6}, {"order": "spins opposed in none of the Cu2–Cu2 pairs at 2.90 Å, all of the Cu2–Cu4 pairs at 3.39 Å, all of the Cu2–Cu5 pairs at 3.75 Å, none of the Cu3–Cu6 pairs at 3.80 Å, all of the Cu1–Cu4 pairs at 3.82 Å and all of the Cu3–Cu4 pairs at 3.83 Å", "energy_meV_per_magnetic_atom": -7.0}, {"order": "parallel spins", "energy_meV_per_magnetic_atom": 0}, {"order": "spins opposed in all of the Cu2–Cu2 pairs at 2.90 Å, half of the Cu2–Cu5 pairs at 3.75 Å and half of the Cu3–Cu6 pairs at 3.80 Å (0.8 μB on only 5/6 of the Cu)", "energy_meV_per_magnetic_atom": 3.0}]}, "ground_state": {"method": "r²SCAN", "program": "dft", "energy_above_hull_meV_per_atom": 52}, "notes_on_the_results": {"notes": ["By their coarse meshes of k-points, the list's energies can be several meV off.", "The polarisation is averaged over about 0.1 eV, and is negative since it favours the minority spin.", "The crystal's relaxation began in space group C2 with 18 atoms in the primitive cell, and ended within 0.03 Å of the higher symmetry of space group Amm2.", "Started from a learned potential's guess instead, DFT relaxes the crystal into another form, with space group P1 and 11.15 Å³ per atom, which is 12 meV per atom lower. That form is ferrimagnetic, with moments of up to 0.93 μB within atomic spheres.", "Another structure of this formula, one from the Materials Project in space group P1, lies 14 meV per atom below the crystal.", "The magnetic order is undecided, since the lowest states are too close to rank with confidence. One of them has opposed spins and no net moment, and the values are for another. Spins are parallel out to 2.91 Å, and opposed in all of the Cu2–Cu4 pairs at 3.36 Å and in none of the Cu2–Cu5 pairs at 3.69 Å.", "This is the lowest state found from 47 collinear starts. The list's distances and energies, per Cu, are from rougher runs with fewer k-points, on the structure relaxed from parallel spins. With the two compared states relaxed and with the full k-points, this state lies 16.1 meV per Cu below parallel spins. The list leaves out further states, from −6.8 up.", "It is a half-metal, with its gap in the majority spin."]}}